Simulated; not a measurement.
{"formula": "Tl2CuAsO4", "space_group": "P2_1", "property": "spin–orbit splittings at the band edges", "method": {"name": "r²SCAN with spin–orbit coupling", "program": "dft", "known_error": "In our tests on 11 semiconductors with no atom heavier than tellurium, r²SCAN's split-off energies were typically 5% under the measured ones (in Carrier and Wei, arXiv:cond-mat/0403409), while its gaps are usually too narrow, and its spin splittings have had only one test against measurement (Sakano et al., arXiv:1205.3005)."}, "notes": ["The bands, and so the gap, were made self-consistent with spin–orbit coupling, with no atom moved.", "Coordinates of k are in the reciprocal axes of the conventional cell.", "The remaining notes are on the crystal's structure and ground state.", "r²SCAN binds monovalent Cu in oxides too weakly against divalent Cu and the metal, by about 0.1 eV for each Cu atom in our test against measurement. So it makes Cu₂O unstable against CuO and Cu, though the real one is stable.", "r²SCAN puts Cu's and Ag's filled d levels too high, so such a compound's gap is typically 0.8 to 1.5 eV too narrow, and can close.", "With spin–orbit coupling a gap in r²SCAN is usually too narrow, so it needn't be nearer the real one than the gap without."], "caution": "The crystal's structure or ground state is in some doubt; see the notes after the results.", "structure": {"cell": {"a": 6.283, "b": 5.243, "c": 8.672, "beta": 98.08}, "sites": [["Tl", "2a", 0.1749, -0.0332, 0.1708], ["Tl", "2a", 0.2778, 0.5, 0.5023], ["Cu", "2a", 0.4001, 0.3792, 0.9934], ["As", "2a", 0.2153, 1.003, 0.7658], ["O", "2a", 0.0415, 0.8876, 0.8799], ["O", "2a", 0.1301, 0.959, 0.5751], ["O", "2a", 0.2384, 0.3286, 0.7997], ["O", "2a", 0.5323, 0.3781, 0.1952]], "relaxed_in": "r²SCAN", "starting_structure": "a calculated one from the Materials Project"}, "values": {"r²SCAN_gap_without_the_coupling_eV": 1.95, "r²SCAN_gap_with_the_coupling_eV": 1.83, "valence_top_at": "near k = (0.08, 0, 0.33)", "conduction_bottom_at": "near k = (0.5, 0.38, −0.5)", "valence_spin_splitting_meV": 8, "valence_spin_splitting_coefficient_α_eV_Å": 0.05, "conduction_spin_splitting_meV": 20}, "ground_state": {"method": "r²SCAN", "program": "dft", "energy_above_hull_meV_per_atom": 29, "magnetic_order": "none"}, "notes_on_the_results": {"notes": ["Without the coupling, neither edge is a threefold level that lies clear of the other bands, so no split-off energy is given.", "Spins at the valence edge: the band's two branches lie 7.7 meV apart. The edge lies 0.138 Å⁻¹ from the zone-boundary point k = (0, 0, 0.5), where time reversal makes them meet, and 1.7 meV higher than the band there. Near that point they part by 2αk, with a linear coefficient α of 0.05 eV Å along [0 1 0], under 0.05 along [0 0 1], and next to nothing at right angles to both. The spins turn the opposite way to k as k goes round the point, in Dresselhaus's pattern. Their component along any one axis makes up at most 67% of their squared length, with each direction of k weighted by its splitting squared. Rashba's pattern makes up 13% of the spins' squared length, with the same weights.", "Spins at the conduction edge: the band's two branches lie 20 meV apart. The edge lies 0.150 Å⁻¹ from the zone-boundary point k = (0.5, 0.5, −0.5), where time reversal makes them meet, and 93 meV lower than the band there. That is more than the splitting, so the edge has been moved by something else, and no linear coefficient describes it. Close to that point the band's branches part by 2αk, with α of 1.34 eV Å along [0 1 0] and next to nothing across it, which doesn't count as the edge's.", "The remaining notes are on the crystal's structure and ground state.", "The crystal's relaxation moved far from the starting structure.", "Another structure of this formula, one from the Materials Project in space group P2_1/c, lies 11 meV per atom below the crystal."]}, "run_times": {"this_property": ["r²SCAN+SOC single point with band energies (16 atoms, 36 k-points, with a search for the band edges over many further k-points): 64 s on 16 vCPUs (AMD EPYC)."]}}